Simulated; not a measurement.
{"formula": "Pd4SnSb", "space_group": "Pnma", "property": "electric field gradients and quadrupole couplings", "method": {"name": "r²SCAN", "program": "our DFT code", "known_error": "In our tests on 74 crystals, 83 quadrupole couplings of various elements lay typically 10% from the measured ones, and within 25% four times in five, though small ones can be far off."}, "notes": ["The gradients are for atoms at rest. Vzz is the tensor's principal value of largest size. A coupling is the size of eQVzz/h, for the isotope's tabulated quadrupole moment Q (Stone, IAEA, INDC(NDS)-0833, 2021). A site's number counts its element's sites in the structure's order.", "Spin–orbit coupling is left out, which can move the gradients at and beside Sn and Sb. In our tests it moved some heavy elements' by next to nothing, and Bi's in Bi₂Se₃ by over half."], "caution": "Some of these results are doubtful; see the notes after them.", "values": {"sites": {"Pd1": {"Vzz_1e21_V_per_m2": 3.55, "asymmetry": 0.31, "isotope": "105Pd", "quadrupole_coupling_size_MHz": 56.7, "highest_NQR_line_MHz": 16.7}, "Pd2": {"Vzz_1e21_V_per_m2": 2.57, "asymmetry": 0.36, "isotope": "105Pd", "quadrupole_coupling_size_MHz": 41.0, "highest_NQR_line_MHz": 12.0}, "Pd3": {"Vzz_1e21_V_per_m2": 2.74, "asymmetry": 0.57, "isotope": "105Pd", "quadrupole_coupling_size_MHz": 43.7, "highest_NQR_line_MHz": 12.4}, "Pd4": {"Vzz_1e21_V_per_m2": 2.68, "asymmetry": 0.18, "isotope": "105Pd", "quadrupole_coupling_size_MHz": 42.7, "highest_NQR_line_MHz": 12.7}, "Sn": {"Vzz_1e21_V_per_m2": 17.0, "asymmetry": 0.33}, "Sb": {"Vzz_1e21_V_per_m2": 14.6, "asymmetry": 0.65, "Vzz_axis": "along b", "isotope": "121Sb", "quadrupole_coupling_size_MHz": 192, "highest_NQR_line_MHz": 53.8}}}, "structure": {"cell": {"a": 7.403, "b": 3.228, "c": 17.241}, "sites": [["Pd", "4c", 0.0508, 0.25, 0.0665], ["Pd", "4c", 0.0575, 0.25, 0.7972], ["Pd", "4c", 0.1098, 0.25, 0.3297], ["Pd", "4c", 0.1136, 0.25, 0.5604], ["Sn", "4c", 0.2572, 0.25, 0.1898], ["Sb", "4c", 0.2483, 0.25, 0.9384]], "relaxed_in": "r²SCAN", "starting_structure": "a calculated one from the Alexandria database"}, "ground_state": {"method": "r²SCAN", "program": "our DFT code", "energy_above_hull_meV_per_atom": 13, "magnetic_order": "none"}, "notes_on_the_results": {"notes": ["By Löwdin's projections, Sb's p orbital along the axis of Vzz holds 1.00 electrons, and the two across it 1.16 each on average. These counts move charge from anions to cations, so they compare only between sites with like neighbours, and to about 0.03 electron. In our tests an imbalance of under 0.2 electron followed the gradient poorly.", "The gradient at Pd1, Pd2, Pd3 and Pd4 is what is left of large parts that cancel. In our repeats of gradients over 0.3 × 10²¹ V/m² that passed our other checks, our DFT code's and VASP's sizes differed by over a quarter at 3 of 36 sites of Pd and 12 of 55 of Pt.", "At Pd1, Pd2, Pd3, Pd4 and Sn, a coarser mesh of k-points may change the gradient by up to a quarter, or by 0.04 × 10²¹ V/m² where it is small."]}, "run_times": {"this_property": ["Our DFT code, r²SCAN single point with electric field gradients, 2 runs (24 atoms): 38 s (220 k-points) and 67 s (462 k-points) on 16 vCPUs (Intel Xeon).", "Our DFT code, r²SCAN single point (24 atoms, 220 k-points): 88 s on 16 vCPUs (Intel Xeon).", "Together these used 51 vCPU-minutes."]}}